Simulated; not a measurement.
{"formula": "TlInSnBr6", "space_group": "P312", "property": "electric field gradients and quadrupole couplings", "method": {"name": "r²SCAN+rVV10", "program": "dft", "known_error": "In our tests on 74 crystals, 83 quadrupole couplings of various elements lay typically 10% from the measured ones, and within 25% four times in five, though small ones can be far off."}, "notes": ["The gradients are for atoms at rest. Vzz is the tensor's principal value of largest size. A coupling is the size of eQVzz/h, for the isotope's tabulated quadrupole moment Q (Stone, IAEA, INDC(NDS)-0833, 2021).", "Spin–orbit coupling is left out, which can move the gradients at and beside Tl, In and Sn. In our tests it moved some heavy elements' by next to nothing, and Bi's in Bi₂Se₃ by over half.", "We haven't compared a gradient at Tl with measurement, so the known error doesn't cover it.", "The remaining notes are on the crystal's structure and ground state.", "Without spin–orbit coupling, the gap in r²SCAN+rVV10 of a halide of Tl or Pb is typically about 10% too narrow.", "With spin–orbit coupling a gap in r²SCAN+rVV10 is usually too narrow, so it needn't be nearer the real one than the gap without."], "caution": "Some of these results are doubtful; see the notes after them.", "structure": {"cell": {"a": 7.356, "c": 6.828}, "sites": [["Tl", "1a", 0, 0, 0], ["In", "1d", "1/3", "2/3", 0.5], ["Sn", "1f", "2/3", "1/3", 0.5], ["Br", "6l", 0.029, 0.381, 0.2663]], "relaxed_in": "r²SCAN+rVV10", "starting_structure": "a calculated one from the Alexandria database"}, "values": {"sites": {"Tl": {"Vzz_1e21_V_per_m2": -0.55, "asymmetry": 0.0}, "In": {"Vzz_1e21_V_per_m2": -0.48, "asymmetry": 0.0, "isotope": "115In", "quadrupole_coupling_size_MHz": 9.05, "highest_NQR_line_MHz": 1.51}, "Sn": {"Vzz_1e21_V_per_m2": 1.6, "asymmetry": 0.0}, "Br": {"Vzz_1e21_V_per_m2": -21.2, "asymmetry": 0.98, "isotope": "79Br", "quadrupole_coupling_size_MHz": 158, "highest_NQR_line_MHz": 90.9}}}, "ground_state": {"method": "r²SCAN+rVV10", "program": "dft", "energy_above_hull_meV_per_atom": 53, "magnetic_order": "none"}, "notes_on_the_results": {"notes": ["By Löwdin's projections, Br's p orbital along the axis of Vzz holds 1.93 electrons, and the two across it 1.71 each on average. These counts move charge from anions to cations, so they compare only between sites with like neighbours, and to about 0.03 electron. In our tests such counts followed large changes of a gradient, but not always those of about 10%.", "Where the asymmetry is near 1, Vzz's sign and axis say little."]}, "run_times": {"this_property": ["r²SCAN+rVV10 single point with electric field gradients (9 atoms, 150 k-points): 27 s on 4 vCPUs (Intel Xeon).", "r²SCAN+rVV10 single point (9 atoms, 150 k-points): 11 s on 4 vCPUs (AMD EPYC).", "Together these used 2.5 vCPU-minutes."]}}